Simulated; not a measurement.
{"formula": "CaAgAs", "space_group": "Pnma", "property": "band gap", "method": {"name": "HSE06, without phonons or spin–orbit coupling, but for the values that name the coupling", "program": "dft", "known_error": "In our tests on 80 compounds of Cu or Ag, HSE06 missed the measured gap by 0.35 eV on average, and was usually too narrow."}, "notes": ["The change that spin–orbit coupling makes to the gap is from HSE06 made self-consistent with it."], "structure": {"cell": {"a": 7.294, "b": 4.285, "c": 8.241}, "sites": [["Ca", "4c", 0.0339, 0.25, 0.1838], ["Ag", "4c", 0.1341, 0.25, 0.558], ["As", "4c", 0.2496, 0.25, 0.8752]], "relaxed_in": "r²SCAN", "starting_structure": "a calculated one from the Open Quantum Materials Database"}, "values": {"band_gap_eV": 0.42, "gap_type": "direct", "valence_top_at": "Γ", "conduction_bottom_at": "Γ", "least_direct_gap_eV": 0.42, "band_gap_with_spin_orbit_eV": 0.4, "least_direct_gap_with_spin_orbit_eV": 0.4}, "ground_state": {"method": "r²SCAN", "program": "dft", "energy_above_hull_meV_per_atom": 14, "band_gap_eV": 0.21, "magnetic_order": "none"}, "notes_on_the_results": {"notes": ["The remaining notes are on the crystal's structure and ground state.", "The crystal lies 14 meV per atom above another structure of this formula, a measured one (COD 7209305) in space group P-62m."]}, "run_times": {"this_property": ["HSE06 single point with band energies, 4 runs (12 atoms): from 17 s (24 k-points, bands at 2 k-points) to 40 s (72 k-points, bands at 4 k-points) on 16 vCPUs (AMD EPYC), summing to 1.8 min.", "r²SCAN+SOC single point with band energies (12 atoms, 54 k-points, with a search for the band edges over many further k-points): 14 s on 16 vCPUs (AMD EPYC).", "HSE06+SOC single point with band energies, 2 runs (12 atoms, 24 k-points): 75 s (bands at 1 k-point) and 1.8 min (bands at 5 k-points) on 32 vCPUs (AMD EPYC).", "Together these used 2.1 vCPU-hours."]}}